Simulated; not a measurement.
{"formula": "Li4TlF7", "space_group": "F-43m", "property": "relaxed structure and formation energy", "method": {"name": "r²SCAN", "program": "our DFT code", "known_error": "On oxides and halides in our tests, it missed measured formation enthalpies by 0.07 eV per atom and volumes by 1% on average. Its competing phases and elements may have used any of our builds. Put on one zero, their energies agreed within 0.13 meV per atom in nine of ten, but about one magnetic run in fifty ended in another state."}, "notes": ["A learned potential took the relaxation's first steps, and DFT finished it. No distortion of lower symmetry was looked for, except any that an order of spins or orbitals brings, so the crystal may be unstable against one.", "The values with spin–orbit coupling rest on a further run, with no atom moved. All the others leave it out. In our tests on six compounds, our DFT code and VASP differed by 0.01 eV per atom on average in the coupling's effect on the formation energy.", "The hull is built from a list of measured and predicted phases of these elements, in the same method. Most of those were relaxed by a learned potential and then loosely by DFT, which in a few left the potential's cell as it was.", "Without spin–orbit coupling, which lowers free atoms of Tl, Pb, Bi and Po, the cohesive energy is too high.", "A label such as F1 counts that element's sites, in the structure's order.", "The formation energy is relative to bcc Li, hcp Tl and F₂ molecules.", "The gap of a halide in r²SCAN is typically 25 to 35% too narrow, by our tests."], "structure": {"cell": {"a": 8.606}, "sites": [["Li", "16e", 0.3738, 0.3738, 0.3738], ["Tl", "4a", 0, 0, 0], ["F", "4c", 0.25, 0.25, 0.25], ["F", "24f", 0.2528, 0, 0]], "relaxed_in": "r²SCAN", "before_relaxation": {"source": "a calculated one, made by putting other elements into a structure from the Materials Project or the Crystallography Open Database and relaxing it with the learned potential PET-OMat", "space_group": "F-43m", "cell": {"a": 8.729}, "sites": [["Li", "16e", 0.3733, 0.3733, 0.3733], ["Tl", "4a", 0, 0, 0], ["F", "4c", 0.25, 0.25, 0.25], ["F", "24f", 0.2526, 0, 0]]}}, "values": {"formation_energy_eV_per_atom": -2.766, "energy_above_hull_meV_per_atom": 34, "cohesive_energy_eV_per_atom": 3.98, "band_gap_eV": 4.49, "gap_is_direct": true, "least_direct_gap_eV": 4.49, "density_g_per_cm3": 3.8, "volume_Å3_per_atom": 13.28, "magnetic_order": "none", "formation_energy_with_spin_orbit_eV_per_atom": -2.754, "band_gap_with_spin_orbit_eV": 4.47, "least_direct_gap_with_spin_orbit_eV": 4.47, "dimensions_of_bonding": 3, "is_polar": false, "nearest_neighbours_Å": {"Li–F": 1.84, "Tl–F": 2.18}, "neighbours": {"Li": "4 F (1 at 1.84 and 3 at 1.86 Å) [LiF₄ tetrahedron]", "Tl": "6 F at 2.18 Å [TlF₆ octahedron]", "F1": "4 Li at 1.84 Å", "F2": "2 Li at 1.86 Å (112° apart) and 1 Tl at 2.18 Å"}, "shortest_distances_of_other_pairs_Å": {"Li–Li": 3.01, "Li–Tl": 3.56}, "lowest_mixture_of_other_formulas": [{"formula": "LiF", "space_group": "Fm-3m", "share_of_atoms": 0.5, "formation_energy_eV_per_atom": -3.171, "structure_is_from": "the Materials Project"}, {"formula": "LiTlF4", "space_group": "I4_1/a", "share_of_atoms": 0.5, "formation_energy_eV_per_atom": -2.429, "structure_is_from": "OQMD"}], "energy_above_that_mixture_meV_per_atom": 34}, "notes_on_the_results": {"notes": ["Through its 4 F, Li shares corners with 6 Li (Li–F–Li 109 to 112°) and 3 Tl. Through its 6 F, Tl shares corners with 12 Li.", "Another structure of this formula, one from Alexandria in space group Cmcm, lies 54 meV per atom above the crystal.", "No moments survive from a start with parallel spins.", "The band gap is direct, at Γ."]}, "run_times": {"relaxation_and_ground_state": ["The learned potential PET-MAD, first guess at the structure, which DFT may not use (12 atoms): 16 s on 4 vCPUs (AMD EPYC).", "Our DFT code, r²SCAN single point, 3 runs (12 atoms): from 5 s (6×6×6 k-mesh) to 7 s (4×4×4 k-mesh, spin-polarised) on 4 vCPUs (AMD EPYC), summing to 17 s.", "Our DFT code, r²SCAN relaxation (12 atoms, 4×4×4 k-mesh, 5 steps): 6 s on 4 vCPUs (AMD EPYC).", "Our DFT code, r²SCAN single point with band energies, 2 runs (12 atoms, 4×4×4 k-mesh): 5 s (bands at 2 k-points) and 7 s (bands at 32 k-points) on 4 vCPUs (AMD EPYC).", "Our DFT code, r²SCAN+SOC single point with band energies (12 atoms, 4×4×4 k-mesh, bands at 8 k-points): 11 s on 4 vCPUs (AMD EPYC).", "Together these used 4.1 vCPU-minutes."]}}